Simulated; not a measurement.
{"formula": "NiZr2S4", "space_group": "Cm", "property": "dielectric response", "method": {"name": "r²SCAN perturbation theory, at 0 K", "program": "dft", "known_error": "In our tests against measurements, in r²SCAN, electronic permittivities were typically 5% off (81 crystals)."}, "caution": "Some of these results are doubtful; see the notes after them.", "values": {"static_permittivity": null, "electronic_permittivity": null, "ionic_permittivity": null, "refractive_index": null, "principal_refractive_indices": null, "birefringence": null, "reflectance_below_the_gap": null, "electronic_polarisability_Å3_per_formula_unit": null, "static_permittivity_tensor": null, "electronic_permittivity_tensor": null, "born_charges_e": null, "infrared_active_frequencies_cm-1": null, "permittivity_that_each_adds": null, "other_optical_frequencies_cm-1": null, "highest_polar_longitudinal_frequency_cm-1": null}, "structure": {"cell": {"a": 13.239, "b": 3.687, "c": 6.316, "beta": 118.49}, "sites": [["Ni", "2a", 0, 0, 0], ["Zr", "2a", 0.1767, 0, 0.8499], ["Zr", "2a", 0.6725, 0, 0.3342], ["S", "2a", 0.0494, 0, 0.3883], ["S", "2a", 0.3019, 0, 0.3035], ["S", "2a", 0.5443, 0, 0.8753], ["S", "2a", 0.8029, 0, 0.807]], "relaxed_in": "r²SCAN", "starting_structure": "a calculated one from the Materials Project"}, "ground_state": {"method": "r²SCAN", "program": "dft", "energy_above_hull_meV_per_atom": 0, "magnetic_order": "none"}, "notes_on_the_results": {"notes": ["The k-mesh may be coarse for the vibrations. It wasn't refined further, since a small error in their forces would change the static permittivity by under 4%.", "The numbers that follow are only as calculated, and are too unsure to count as results. In r²SCAN the least direct gap is only 0.18 eV, under our limit of 0.3 eV, below which the response to a field may not be converged.", "Electronic permittivity ε∞, with the ions held: 16.80 along b, and from 14.19 to 15.82 in the plane of a and c, with a mean of 15.60. Well below the gap and above the vibrations, the mean gives a refractive index of 3.950, and the birefringence is 0.332. The least direct gap is only 0.18 eV in r²SCAN, whose gaps are usually too narrow, so the electronic permittivity and the figures that grow with it may be too large. In our tests r²SCAN's ε∞ was 7% above measurement in GaAs, but 29% in Cu₂O, whose band edge has d states.", "Born charges in e, as means over directions, with their range over an element's sites: Ni −1.41, Zr +4.17 to +5.63, S −2.47 to −1.47.", "Static permittivity, with the ions free and the cell held: 35.6 along b, and from 15.7 to 35.2 in the plane of a and c, with a mean of 28.8. Of the 13.2 that the ions add to the mean permittivity, 2.94 comes from the vibration at 204 cm⁻¹ (kinetic energy 72% S and 28% Zr), 2.49 from that at 222 cm⁻¹ (77% S and 21% Zr) and 2.18 from that at 150 cm⁻¹ (47% Ni, 39% Zr and 14% S). The lowest vibration that adds 0.1 or more is at 105 cm⁻¹ (78% Zr, 11% Ni and 11% S), and adds 1.43. The polar vibrations' mean frequency, weighted by what each adds and taken over inverse squares, is 158 cm⁻¹.", "Optical vibrations at Γ, without the longitudinal shift, run from 105 to 374 cm⁻¹, and number 18. The lowest optical vibration's kinetic energy is 78% Zr, 11% Ni and 11% S, and the highest one's 96% S. With the field that a long polar wave brings, the highest frequency in any direction is 377 cm⁻¹.", "The remaining notes are on the crystal's structure and ground state.", "In r²SCAN, a gap as narrow as this crystal's is often half the real one, or less."]}, "run_times": {"this_property": ["r²SCAN DFPT Γ-point phonons, permittivity and Born charges with their ground state (7 atoms, 288 k-points, further k-points of its own for the field's response): 74 s on 16 vCPUs (AMD EPYC)."]}}